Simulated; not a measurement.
{"formula": "Sr2Cu4GeAs3", "space_group": "P-4m2", "property": "optical response and colour of a metal", "method": {"name": "r²SCAN", "program": "dft", "known_error": "In our tests on 21 metals, its reflectance near 633 nm missed the measured one by 4 percentage points in the median, but by 19 to 28 in copper, TiN and AuAl₂, and in an earlier test by 38 in VN."}, "notes": ["The spectrum is that of independent particles, without local fields or spin–orbit coupling. The free electrons' damping isn't calculated, but taken as 0.1 eV. The transitions between bands are smeared by 0.1 eV, and their lifetimes, which would smooth peaks and dips, are left out.", "A reflectance is a flat surface's at normal incidence, and the colour is that of its mirror reflection in daylight. They and ε are means over polarisations. The film is free-standing and has that mean ε, and the sunlight is AM1.5G. The sphere is far smaller than the wavelength, and a value for a range is a mean over photon energy. The dip is the lowest clear local minimum from 390 to 750 nm, and its place is only rough.", "r²SCAN puts the filled d bands of Cu too high, so any transitions from them begin too low, in a true metal by some tenths of an eV.", "The lowest plasmon is taken as the first energy at which ε₁ rises through zero with an ε₂ under 2, or under 5 if that zero is sharp. The strongest peak of energy loss can lie far higher. Over 8 eV ε₁ often grazes zero, so the plasmon can be many eV wide, and another zero could have counted. Its energy hasn't been tested against measurement."], "structure": {"cell": {"a": 4.242, "c": 10.273}, "sites": [["Sr", "2g", 0, 0.5, 0.2433], ["Cu", "1a", 0, 0, 0], ["Cu", "1b", 0.5, 0.5, 0], ["Cu", "2g", 0, 0.5, 0.6299], ["Ge", "1c", 0.5, 0.5, 0.5], ["As", "1d", 0, 0, 0.5], ["As", "2g", 0, 0.5, 0.8689]], "relaxed_in": "r²SCAN", "starting_structure": "a calculated one from the Alexandria database"}, "values": {"unscreened_plasma_energy_of_free_electrons_eV": 3.03, "least_unscreened_plasma_energy_over_polarisations_eV": 2.19, "polarisation_of_plasmon_and_onset": "across c", "lowest_plasmon_eV": 14.59, "interband_onset_eV": null, "reflectance_percent": {"450 nm": 36, "550 nm": 32, "633 nm": 41, "650 nm": 43}, "permittivity_at_633_nm": {"ε1": 1.9, "ε2": 5.1}, "dip_in_reflectance": {"wavelength_nm": 520, "reflectance_percent": 31}, "interband_ε2": {"0.5 eV": 80, "0.75 eV": 32, "1 eV": 23, "1.25 eV": 14, "1.5 eV": 7.1, "2 eV": 4.9, "3 eV": 11, "5 eV": 8.1}, "colour_CIELAB": {"L*": 64, "a*": 9, "b*": -3, "C*": 9}, "sunlight_absorbed_by_an_opaque_piece_percent": 48, "daylight_through_a_10_nm_film_percent": 53, "width_of_hyperbolic_range_eV": 0.2, "absorption_of_a_small_sphere_in_water_um2_per_um3": {"400 to 700 nm": 18, "700 to 1350 nm": 8.8}, "mean_interband_ε2_from_800_to_2500_nm": 26}, "ground_state": {"method": "r²SCAN", "program": "dft", "energy_above_hull_meV_per_atom": 14, "magnetic_order": "none"}, "notes_on_the_results": {"notes": ["The free electrons' plasma energy is 3.03 eV (3.4 across c and 2.2 along c). The plasmon is given for light polarised across c, where the crystal conducts best. That polarisation's ε₁ first rises through zero at 2.13 eV, but with an ε₂ of 5.5 that is too damped to count as a plasmon. The lowest zero that is sharp, or has little loss, is the plasmon at 14.59 eV.", "Up to 8 eV, the mean ε₂ of the transitions between bands has a local peak of 13 at 3.4 eV. For light polarised across c, the ε₂ of the transitions between bands is already over 1 at 0.3 eV, the lowest energy that is looked at, so no onset is given. A clear window, in which it stays under 1 just above the plasmon, is looked for only where the plasmon lies under 5 eV.", "At 633 nm, by axis, ε is −2.7 + 5.8i across c and 11 + 3.7i along c. Depending on the polarisation, it reflects 46% across c and 30% along c, a contrast of 16 points.", "Between 0.5 and 5 eV, a small sphere of it in water absorbs with its most prominent peak at 1.99 eV, where its cross-section for each volume is 25 μm² per μm³ and ε is −2.2 + 5.7i for the polarisation that absorbs most. By 5 eV that cross-section has risen further, to 62. The sphere's plasmon needs ε₁ near −3.5 and a small ε₂.", "From 1.50 eV to 1.70 eV the crystal is hyperbolic: ε₁ is negative for one polarisation and positive for another, and in both larger in size than ε₂. The loss matters least at 1.56 eV, where ε is −11 + 8.0i across c and 5.0 + 3.6i along c. Its lower end is set by the positive ε₁, and just beyond it ε is 4.0 + 4.0i along c. Its upper end is set by the negative ε₁, and just beyond it ε is −6.9 + 6.9i across c."]}, "run_times": {"this_property": ["r²SCAN single point with independent-particle optics (10 atoms, 300 k-points, 75-point k-mesh for the optics, 143 bands, k·p interpolation between the k-points): 76 s on 4 vCPUs (AMD EPYC)."]}}